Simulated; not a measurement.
{"formula": "AcPdScSe3", "space_group": "P2_1/m", "property": "electric field gradients and quadrupole couplings", "method": {"name": "r²SCAN", "program": "dft", "known_error": "In our tests on 74 crystals, 83 quadrupole couplings of various elements lay typically 10% from the measured ones, and within 25% four times in five, though small ones can be far off."}, "notes": ["The gradients are for atoms at rest. Vzz is the tensor's principal value of largest size. A coupling is the size of eQVzz/h, for the isotope's tabulated quadrupole moment Q (Stone, IAEA, INDC(NDS)-0833, 2021). A site's number counts its element's sites in the structure's order.", "We haven't compared a gradient at Ac with measurement, so the known error doesn't cover it.", "The values leave out spin–orbit coupling."], "caution": "Some of these results are doubtful; see the notes after them.", "values": {"sites": {"Pd": {"Vzz_1e21_V_per_m2": null}, "Sc": {"Vzz_1e21_V_per_m2": -1.67, "asymmetry": 0.66, "Vzz_axis": "along c (towards a neighbouring Se)", "isotope": "45Sc", "quadrupole_coupling_size_MHz": 8.89, "highest_NQR_line_MHz": 1.82}, "Ac": {"Vzz_1e21_V_per_m2": 12.9, "asymmetry": 0.2}, "Se1": {"Vzz_1e21_V_per_m2": 9.28, "asymmetry": 0.53}, "Se2": {"Vzz_1e21_V_per_m2": -3.44, "asymmetry": 0.67}, "Se3": {"Vzz_1e21_V_per_m2": 14.1, "asymmetry": 0.26}}}, "structure": {"cell": {"a": 7.752, "b": 4.068, "c": 9.369, "beta": 105.97}, "sites": [["Pd", "2e", 0.0917, 0.25, 0.1017], ["Sc", "2e", 0.6921, 0.25, 0.671], ["Ac", "2e", 0.2244, 0.25, 0.7814], ["Se", "2e", 0.0854, 0.25, 0.3694], ["Se", "2e", 0.5628, 0.25, 0.3632], ["Se", "2e", 0.7121, 0.25, 0.9576]], "relaxed_in": "r²SCAN", "starting_structure": "a calculated one from the Alexandria database"}, "ground_state": {"method": "r²SCAN", "program": "dft", "energy_above_hull_meV_per_atom": 72, "magnetic_order": "none"}, "notes_on_the_results": {"notes": ["In 10²¹ V/m², Vzz comes out as +1.78 (asymmetry 0.83) at Pd. That isn't given as a value, since it's what is left of large parts that cancel, on which our codes have disagreed.", "Where the asymmetry is near 1, Vzz's sign and axis say little.", "The remaining notes are on the crystal's structure and ground state.", "In r²SCAN, a gap as narrow as this crystal's is often half the real one, or less."]}, "run_times": {"this_property": ["r²SCAN single point with electric field gradients (12 atoms, 320 k-points): 25 s on 16 vCPUs (Intel Xeon)."]}}